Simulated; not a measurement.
{"formula": "RbH4Cl", "space_group": "Pmmn", "property": "orbital make-up of the electronic states", "method": {"name": "r²SCAN, with Löwdin's projections of the states", "program": "our DFT code", "known_error": "In our tests on 61 crystals, our DFT code and VASP agreed within 0.05 eV on a centre and 1 point on a share nine times in ten, but another choice of orbitals often changes a share by 10 to 60% of itself, and typically moves a centre by 0.1 eV, or by 0.3 for an early metal's d and 0.7 for a metal's p."}, "notes": ["Our DFT code projects the states on free atoms' orbitals, made orthogonal by Löwdin's method, and our own script averages over energy, so counts and shares are approximate.", "A shell's centre is the mean energy of the middle 80% of its filled states, over all its element's atoms, and its marks are the means around their 10% and 90% points. Its count includes its share of the bonds, so a formally empty shell has one too.", "Energies are from the valence-band top, and states are counted down to −12 eV, or −17 for Rb 4p and Cl 3p. A shell may have gaps between its marks, so its centre is a mean and needn't be a level. Weight in a distant band can pull a mark far out, and the centre too.", "The shares of the highest filled and the lowest empty state are means over any states that are degenerate with them. Those within 0.3 eV can differ, since a flatter band nearby can outweigh that state.", "These states are calculated without spin–orbit coupling, which would split Rb 4p.", "The remaining notes are on the crystal's structure and ground state.", "The gap in r²SCAN is typically 20 to 30% too narrow, by our tests."], "caution": "Some of these results are doubtful; see the notes after them.", "values": {"filled_shells": {"Rb 4p": {"electrons_per_atom": 6.0, "centre_eV": -8.75, "lower_mark_eV": -8.8, "upper_mark_eV": -8.6}, "H 1s": {"electrons_per_atom": 1.0, "centre_eV": -4.7, "lower_mark_eV": -5.3, "upper_mark_eV": -4.1}, "Cl 3p": {"electrons_per_atom": 5.8, "centre_eV": -0.29, "lower_mark_eV": -0.5, "upper_mark_eV": -0.1}}, "shares_within_0.3_eV_of_the_valence_band_top_percent": {"Cl 3p": 97, "H 1s": 1, "the rest": 2}, "shares_within_0.3_eV_of_the_conduction_band_bottom_percent": {"H 1s": 49, "Cl 3p": 1, "the rest": 50}, "shares_of_the_highest_filled_state_percent": {"Cl 3p": 98, "the rest": 2}, "shares_of_the_lowest_empty_state_percent": {"H 1s": 47, "Cl 3p": 1, "the rest": 52}}, "structure": {"origin_choice": 2, "cell": {"a": 5.143, "b": 6.503, "c": 6.184}, "sites": [["Rb", "2a", 0.25, 0.25, 0.1765], ["H", "4e", 0.25, 0.0112, 0.6498], ["H", "4e", 0.25, 0.5598, 0.5547], ["Cl", "2b", 0.25, 0.75, 0.1414]], "relaxed_in": "r²SCAN", "starting_structure": "a calculated one from the Alexandria database"}, "ground_state": {"method": "r²SCAN", "program": "our DFT code", "energy_above_hull_meV_per_atom": 31, "magnetic_order": "none"}, "notes_on_the_results": {"notes": ["The highest energy at which Rb 4p holds most of the states is −8.59 eV, and the next band begins 3.10 eV above that.", "The rest of the states lies in shells that aren't named, such as most elements' outer s, or in no orbital, as between the atoms. At the conduction-band bottom it is so large that the named shells are a poor description. Most metals' empty p shells aren't projected on, so their neighbours' counts and shares take in part of that weight.", "The remaining notes are on the crystal's structure and ground state.", "The crystal's relaxation began in space group P-1 with 12 atoms in the primitive cell, and ended within 0.03 Å of the higher symmetry of space group Pmmn."]}, "run_times": {"this_property": ["Our DFT code, r²SCAN single point with density of states (12 atoms, 80 k-points, 891-point k-mesh for the density of states): 10 s on 16 vCPUs (Intel Xeon)."]}}